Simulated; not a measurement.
{"formula": "PdRhTe3", "space_group": "Cmc2_1", "property": "plasma frequency and Fermi velocity", "method": {"name": "r²SCAN", "program": "The DFT code and BoltzTraP2 26.3.1", "known_error": "In our tests on 28 metals, its plasma frequencies missed the measured ones by 13% in the median and were mostly too high, most of all in the magnets Fe and FeSn, at 1.7 and 2.6 times the measured."}, "notes": ["BoltzTraP2 interpolated the bands from 1128 irreducible k-points. The sums over the Fermi surface are at 300 K, without spin–orbit coupling. The plasma frequency is Drude's, unscreened. All electrons are taken to have one mean free path λ, which isn't calculated. Correlations that make electrons heavier are left out."], "values": {"plasma_frequency_eV": 3.41, "rms_fermi_velocity_1e5_m_per_s": 4.08, "resistivity_times_mean_free_path_1e-16_ohm_m2": 18.8, "lowest_plasma_frequency_eV": 3.17, "highest_plasma_frequency_eV": 3.81, "resistivity_times_mean_free_path_along_best_axis_1e-16_ohm_m2": 15.5, "resistivity_times_mean_free_path_along_worst_axis_1e-16_ohm_m2": 21.6}, "structure": {"cell": {"a": 4.043, "b": 21.005, "c": 5.499}, "sites": [["Pd", "4a", 0, 0.0191, 0], ["Rh", "4a", 0, 0.3255, 0.0111], ["Te", "4a", 0, 0.1302, 0.2398], ["Te", "4a", 0, 0.2121, 0.7989], ["Te", "4a", 0, 0.4443, 0.1981]], "relaxed_in": "r²SCAN", "starting_structure": "a calculated one from the Alexandria database"}, "ground_state": {"method": "r²SCAN", "program": "dft", "energy_above_hull_meV_per_atom": 25, "magnetic_order": "none"}, "notes_on_the_results": {"notes": ["The plasma frequency is 3.81 eV along c, 3.20 along b and 3.17 along a, with a root mean square of 3.41. On their own k-mesh, these sums have 0.62 states per eV and atom at the Fermi level.", "The resistivity times λ is 15.5 × 10⁻¹⁶ Ω m² along c, 20.6 along b and 21.6 along a, with a harmonic mean of 18.8."]}, "run_times": {"this_property": ["r²SCAN single point with band energies, 7 runs (10 atoms, 200 k-points): from 14 s (bands at 68 k-points) to 69 s (bands at 1,128 k-points) on 16 vCPUs (AMD EPYC), summing to 4.5 min.", "BoltzTraP2, band interpolation and Boltzmann transport, 4 runs (10 atoms, 6 bands): from 3 s (68 irreducible k-points) to 9 s (1,128 irreducible k-points) on 4 vCPUs (AMD EPYC), summing to 19 s.", "Together these used 73 vCPU-minutes."]}}